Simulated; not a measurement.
{"formula": "AgAsO3", "space_group": "C2/c", "property": "spin–orbit splittings at the band edges", "method": {"name": "r²SCAN with spin–orbit coupling", "program": "dft", "known_error": "In our tests on 11 semiconductors with no atom heavier than tellurium, r²SCAN's split-off energies were typically 5% under the measured ones (in Carrier and Wei, arXiv:cond-mat/0403409), while its gaps are usually too narrow, and its spin splittings have had only one test against measurement (Sakano et al., arXiv:1205.3005)."}, "notes": ["The bands, and so the gap, were made self-consistent with spin–orbit coupling, with no atom moved.", "The crystal has an inversion, which with time reversal keeps every level twofold, so no band's spins are split.", "Coordinates of k are in the reciprocal axes of the conventional cell.", "The remaining notes are on the crystal's structure and ground state.", "r²SCAN puts Cu's and Ag's filled d levels too high, so such a compound's gap is typically 0.8 to 1.5 eV too narrow, and can close."], "caution": "The crystal's structure or ground state is in some doubt; see the notes after the results.", "structure": {"cell": {"a": 10.897, "b": 10.509, "c": 5.085, "beta": 100.75}, "sites": [["Ag", "4e", 0, 0.1014, 0.25], ["Ag", "4e", 0, 0.7263, 0.25], ["As", "8f", 0.212, 0.4113, 0.2586], ["O", "8f", 0.1339, 0.0855, 0.6839], ["O", "8f", 0.135, 0.2807, 0.1542], ["O", "8f", 0.1529, 0.4601, 0.5439]], "relaxed_in": "r²SCAN", "starting_structure": "a calculated one from the Alexandria database"}, "values": {"r²SCAN_gap_without_the_coupling_eV": 1.09, "r²SCAN_gap_with_the_coupling_eV": 1.04, "valence_top_at": "near k = (0.92, 0, −0.29)", "conduction_bottom_at": "Γ", "valence_spin_splitting_meV": 0, "valence_spin_splitting_coefficient_α_eV_Å": 0, "conduction_spin_splitting_meV": 0, "conduction_spin_splitting_coefficient_α_eV_Å": 0}, "ground_state": {"method": "r²SCAN", "program": "dft", "energy_above_hull_meV_per_atom": 39, "magnetic_order": "none"}, "notes_on_the_results": {"notes": ["Without the coupling, neither edge is a threefold level that lies clear of the other bands, so no split-off energy is given.", "The remaining notes are on the crystal's structure and ground state.", "The crystal lies 39 meV per atom above another structure of this formula, one from the Materials Project in space group R-3."]}, "run_times": {"this_property": ["r²SCAN+SOC single point with band energies (20 atoms, 36 k-points, with a search for the band edges over many further k-points): 22 s on 16 vCPUs (AMD EPYC)."]}}